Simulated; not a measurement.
{"formula": "Tl2AgGeCl5", "space_group": "Cmc2_1", "property": "orbital make-up of the electronic states", "method": {"name": "r²SCAN+rVV10, with Löwdin's projections of the states", "program": "our DFT code", "known_error": "In our tests on 61 crystals, our DFT code and VASP agreed within 0.05 eV on a centre and 1 point on a share nine times in ten, but another choice of orbitals often changes a share by 10 to 60% of itself, and typically moves a centre by 0.1 eV, or by 0.3 for an early metal's d and 0.7 for a metal's p."}, "notes": ["Our DFT code projects the states on free atoms' orbitals, made orthogonal by Löwdin's method, and our own script averages over energy, so counts and shares are approximate.", "A shell's centre is the mean energy of the middle 80% of its filled states, over all its element's atoms, and its marks are the means around their 10% and 90% points. Its count includes its share of the bonds, so a formally empty shell has one too.", "Energies are from the valence-band top, and states are counted down to −12 eV, or −17 for Tl 6s, Tl 6p, Ge 4s, Ge 4p and Cl 3p. A shell may have gaps between its marks, so its centre is a mean and needn't be a level. Weight in a distant band can pull a mark far out, and the centre too.", "The shares of the highest filled and the lowest empty state are means over any states that are degenerate with them. Those within 0.3 eV can differ, since a flatter band nearby can outweigh that state.", "The rest of the states lies in shells that aren't named, such as most elements' outer s, or in no orbital, as between the atoms. Most metals' empty p shells aren't projected on, so their neighbours' counts and shares take in part of that weight.", "These states are calculated without spin–orbit coupling, which would split Tl 6p.", "The remaining notes are on the crystal's structure and ground state.", "r²SCAN+rVV10 puts Cu's and Ag's filled d levels too high, so such a compound's gap is typically 1 to 2 eV too narrow, and can close."], "values": {"filled_shells": {"Tl 6s": {"electrons_per_atom": 1.9, "centre_eV": -3.49, "lower_mark_eV": -5.2, "upper_mark_eV": -0.7}, "Tl 6p": {"electrons_per_atom": 0.8, "centre_eV": null, "lower_mark_eV": null, "upper_mark_eV": -1.3}, "Ag 4d": {"electrons_per_atom": 9.9, "centre_eV": -1.9, "lower_mark_eV": -3.5, "upper_mark_eV": -0.5}, "Ge 4s": {"electrons_per_atom": 1.9, "centre_eV": -5.94, "lower_mark_eV": -9.5, "upper_mark_eV": -0.6}, "Ge 4p": {"electrons_per_atom": 1.5, "centre_eV": null, "lower_mark_eV": null, "upper_mark_eV": -2.2}, "Cl 3p": {"electrons_per_atom": 5.4, "centre_eV": -2.63, "lower_mark_eV": -4.4, "upper_mark_eV": -0.7}}, "shares_within_0.3_eV_of_the_valence_band_top_percent": {"Cl 3p": 50, "Ag 4d": 46, "Tl 6s": 2, "Tl 6p": 1, "the rest": 1}, "shares_within_0.3_eV_of_the_conduction_band_bottom_percent": {"Ge 4p": 59, "Tl 6p": 17, "Cl 3p": 8, "Tl 6s": 1, "the rest": 14}, "shares_of_the_highest_filled_state_percent": {"Cl 3p": 52, "Ag 4d": 47, "the rest": 1}, "shares_of_the_lowest_empty_state_percent": {"Ge 4p": 59, "Tl 6p": 18, "Cl 3p": 5, "Tl 6s": 2, "the rest": 15}}, "structure": {"cell": {"a": 4.058, "b": 18.149, "c": 13.194}, "sites": [["Tl", "4a", 0, 0.1048, 0], ["Tl", "4a", 0, 0.1265, 0.4014], ["Ag", "4a", 0, 0.4385, 0.2295], ["Ge", "4a", 0, 0.2147, 0.6849], ["Cl", "4a", 0, 0.0431, 0.6181], ["Cl", "4a", 0, 0.2817, 0.0519], ["Cl", "4a", 0, 0.3026, 0.3251], ["Cl", "4a", 0, 0.3438, 0.6977], ["Cl", "4a", 0, 0.4994, 0.9001]], "relaxed_in": "r²SCAN+rVV10", "starting_structure": "a calculated one from the Alexandria database"}, "ground_state": {"method": "r²SCAN+rVV10", "program": "our DFT code", "energy_above_hull_meV_per_atom": 44, "magnetic_order": "none"}, "notes_on_the_results": {"notes": ["Part of Tl 6p lies far down, among the s bands, which pull its lower mark down to −15.0 eV, and can pull its centre too, which comes out at −5.41 eV, so neither is given as a value.", "Part of Ge 4p lies far down, among the s bands, which pull its lower mark down to −15.1 eV, and can pull its centre too, which comes out at −5.00 eV, so neither is given as a value."]}, "run_times": {"this_property": ["Our DFT code, r²SCAN+rVV10 single point with density of states (18 atoms, 147 k-points, 980-point k-mesh for the density of states): 2.2 min on 16 vCPUs (Intel Xeon)."]}}